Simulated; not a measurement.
{"formula": "La2Y2Sn2O", "space_group": "I4/mmm", "property": "magnetic moments under pressure", "method": {"name": "r²SCAN, from cells of slightly less and more volume with the shape and atoms relaxed, at 0 K", "program": "dft", "known_error": "In our tests of r²SCAN on three strongly magnetic metals, the net moment's fall with pressure was within 12% of the measured one in two of them, but three times too small in YFe₂, and in 29 crystals whose d ln m/d ln V was 1 or more, another meta-GGA found no magnetic order in half, and typically differed by a factor of two in the rest."}, "notes": ["The values leave out spin–orbit coupling.", "The remaining notes are on the crystal's structure and ground state.", "r²SCAN can give a metal moments that are too large, or that the real one lacks, and can choose the wrong order."], "structure": {"cell": {"a": 4.657, "c": 17.518}, "sites": [["La", "4e", 0, 0, 0.1758], ["Y", "4c", 0, 0.5, 0], ["Sn", "4e", 0, 0, 0.3706], ["O", "2a", 0, 0, 0]], "relaxed_in": "r²SCAN", "starting_structure": "a guess, made by putting other elements into another crystal's structure, and relaxing or resizing it with learned potentials"}, "values": {"log_moment_slope_with_log_volume": 0.49, "hydrostatic_bulk_modulus_GPa": 69.3}, "ground_state": {"method": "r²SCAN", "program": "dft", "energy_above_hull_meV_per_atom": 0, "magnetic_order": "ferromagnetic"}, "notes_on_the_results": {"notes": ["With 2% less and more volume (steps of 0.02 in ln V), and the shape and atoms relaxed, in the same magnetic order, the pressure changes by +1.45 and −1.32 GPa, which is a bulk modulus of 69.3 GPa. Each 1% of volume changes a by 0.28% and c by 0.45%.", "The integral of the spin density's size, which is 0.28 μB per atom, changes by −0.93% when squeezed and by +1.05% when stretched, so d ln m/d ln V is 0.49. The net moment changes by −0.015 and +0.016 μB per formula unit."]}, "run_times": {"this_property": ["r²SCAN relaxation in a fixed cell, 5 runs (7 atoms, 512 k-points, spin-polarised): from 21 s (1 step) to 45 s (4 steps) on 16 vCPUs (Intel Xeon), summing to 2.8 min."]}}